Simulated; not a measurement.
{"formula": "C4H5N3O4S", "space_group": "P2_1/c", "property": "orbital make-up of the electronic states", "method": {"name": "r²SCAN+rVV10, with Löwdin's projections of the states", "program": "our DFT code", "known_error": "In our tests on 61 crystals, our DFT code and VASP agreed within 0.05 eV on a centre and 1 point on a share nine times in ten, but another choice of orbitals often changes a share by 10 to 60% of itself, and typically moves a centre by 0.1 eV, or by 0.3 for an early metal's d and 0.7 for a metal's p."}, "notes": ["Our DFT code projects the states on free atoms' orbitals, made orthogonal by Löwdin's method, and our own script averages over energy, so counts and shares are approximate.", "A shell's centre is the mean energy of the middle 80% of its filled states, over all its element's atoms, and its marks are the means around their 10% and 90% points. Its count includes its share of the bonds, so a formally empty shell has one too.", "Energies are from the valence-band top, and states are counted down to −12 eV. A shell may have gaps between its marks, so its centre is a mean and needn't be a level. Weight in a distant band can pull a mark far out, and the centre too.", "The shares of the highest filled and the lowest empty state are means over any states that are degenerate with them. Those within 0.3 eV can differ, since a flatter band nearby can outweigh that state.", "The rest of the states lies in shells that aren't named, such as most elements' outer s, or in no orbital, as between the atoms.", "The remaining notes are on the crystal's structure and ground state.", "In a crystal of molecules, the gap in r²SCAN+rVV10 was typically 35 to 45% narrower than by G₀W₀ in our tests."], "caution": "Some of these results are doubtful; see the notes after them.", "structure": {"cell": {"a": 3.585, "b": 10.062, "c": 18.687, "beta": 96.36}, "sites": [["C", "4e", 0.0653, 0.1771, 0.3965], ["C", "4e", 0.2407, 0.0401, 0.3832], ["C", "4e", 0.2849, 0.0134, 0.0818], ["C", "4e", 0.3474, 0.1931, 0.1674], ["H", "4e", 0.0871, 0.6075, 0.0154], ["H", "4e", 0.2411, 0.5797, 0.5534], ["H", "4e", 0.2884, 0.2429, 0.7692], ["H", "4e", 0.4363, 0.691, 0.9127], ["H", "4e", 0.4446, 0.1238, 0.708], ["O", "4e", 0.0834, 0.2303, 0.8554], ["O", "4e", 0.1053, 0.689, 0.0449], ["O", "4e", 0.2043, 0.5479, 0.93], ["O", "4e", 0.4048, 0.0308, 0.3283], ["N", "4e", 0.3607, 0.2186, 0.7193], ["N", "4e", 0.416, 0.1174, 0.0534], ["N", "4e", 0.4479, 0.2189, 0.1017], ["S", "4e", 0.196, 0.0301, 0.1709]], "relaxed_in": "r²SCAN+rVV10", "starting_structure": "a measured one from the Crystallography Open Database"}, "values": {"filled_shells": {"C 2p": {"electrons_per_atom": 2.1, "centre_eV": -6.3, "lower_mark_eV": -10.8, "upper_mark_eV": -2.3}, "H 1s": {"electrons_per_atom": 0.5, "centre_eV": -8.16, "lower_mark_eV": -10.9, "upper_mark_eV": -4.7}, "O 2p": {"electrons_per_atom": 4.7, "centre_eV": -3.83, "lower_mark_eV": -8.3, "upper_mark_eV": -0.9}, "N 2p": {"electrons_per_atom": 3.6, "centre_eV": -5.55, "lower_mark_eV": -10.6, "upper_mark_eV": -0.9}, "S 3p": {"electrons_per_atom": 3.8, "centre_eV": -3.76, "lower_mark_eV": -8.2, "upper_mark_eV": -1.3}}, "shares_within_0.3_eV_of_the_valence_band_top_percent": {"N 2p": 68, "S 3p": 16, "C 2p": 14, "O 2p": 1, "the rest": 1}, "shares_within_0.3_eV_of_the_conduction_band_bottom_percent": {"C 2p": 49, "O 2p": 46, "N 2p": 1, "the rest": 4}, "shares_of_the_highest_filled_state_percent": {"N 2p": 70, "S 3p": 16, "C 2p": 12, "the rest": 1}, "shares_of_the_lowest_empty_state_percent": {"C 2p": 49, "O 2p": 45, "N 2p": 1, "S 3p": 1, "the rest": 4}}, "ground_state": {"method": "r²SCAN+rVV10", "program": "our DFT code", "energy_above_hull_meV_per_atom": 189, "magnetic_order": "none"}, "notes_on_the_results": {"notes": ["What a shell has below the lowest energy that is counted, as in the 2s bands of N, O and F, is left out, so its count can be short. That limit may run through a band here, so the marks and centres of C 2p, H 1s and N 2p may depend on it."]}, "run_times": {"this_property": ["Our DFT code, r²SCAN+rVV10 single point with density of states (68 atoms, 63 k-points, 288-point k-mesh for the density of states): 2.9 min on 16 vCPUs (Intel Xeon)."]}}